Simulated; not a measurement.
{"formula": "FeNi6Pd2", "space_group": "C2/m", "property": "relaxed structure and formation energy", "method": {"name": "r²SCAN", "program": "dft", "known_error": "On magnetic metals in our tests, it missed measured formation enthalpies by 0.08 eV per atom and volumes by 2% on average. Its competing phases and elements may have used any of our builds. Put on one zero, their energies agreed within 0.13 meV per atom in nine of ten, but about one magnetic run in fifty ended in another state."}, "notes": ["A learned potential took the relaxation's first steps, and DFT finished it. No distortion of lower symmetry was looked for, except any that an order of spins or orbitals brings, so the crystal may be unstable against one.", "The hull is built from a list of measured and predicted phases of these elements, in the same method. Most of those were relaxed by a learned potential and then loosely by DFT, which in a few left the potential's cell as it was.", "In our tests the cohesive energies of 22 transition metals missed by 0.4 eV per atom on average, and a compound carries its elements' errors in proportion.", "The states at the Fermi level are averaged over about 0.1 eV.", "A label such as Ni1 counts that element's sites, in the structure's order.", "The formation energy is relative to ferromagnetic bcc Fe, ferromagnetic fcc Ni and fcc Pd (ferromagnetic in r²SCAN, unlike the real metal; the moments lower that metal by about 10 meV per Pd atom).", "Our list of phases has no other structure of this formula, so none was compared.", "r²SCAN puts the magnetic metals Cr, Fe and Co too low in energy beside many of their compounds, so one that has been made can seem unstable, most of all where that element is among its competing phases. In our tests, the formation energies of CoSb, Co₂P, Zr₂Co, HfCo₂, FeGe, FeSi and Cr₃Si lay about 0.1 to 0.2 eV per atom above measured ones, but those of Pt's alloys with Cr or Fe (CrPt₃, FePt, FePt₃ and Fe₃Pt) lay about as far below.", "r²SCAN can give a metal moments that are too large, or that the real one lacks, and can choose the wrong order."], "values": {"formation_energy_eV_per_atom": -0.026, "energy_above_hull_meV_per_atom": 50, "cohesive_energy_eV_per_atom": 4.56, "band_gap_eV": 0.0, "states_at_fermi_level_per_eV_per_atom": 0.77, "unenhanced_sommerfeld_coefficient_mJ_per_K2_per_mol_of_atoms": 1.81, "density_g_per_cm3": 9.74, "volume_Å3_per_atom": 11.76, "magnetic_order": "ferromagnetic", "kind_of_order_is_decided_in_this_method": true, "net_moment_μB_per_formula_unit": 8.22, "dimensions_of_bonding": 3, "is_polar": false, "nearest_neighbours_Å": {"Ni–Ni": 2.43, "Fe–Pd": 2.54}, "neighbours": {"Fe": "4 Pd at 2.54 Å and 8 Ni (2 at 2.55 and 6 at 2.57 Å) [cuboctahedron]", "Ni1": "7 Ni at 2.43 to 2.78 Å, 1 Fe at 2.55 Å and 4 Pd at 2.62 Å [cuboctahedron]", "Ni2": "8 Ni at 2.46 to 2.64 Å, 3 Pd (1 at 2.55 and 2 at 2.56 Å) and 1 Fe at 2.57 Å [cuboctahedron]", "Ni3": "8 Ni at 2.43 to 2.52 Å, 2 Pd at 2.56 and 2.59 Å and 2 Fe at 2.57 Å [cuboctahedron]", "Pd": "2 Fe at 2.54 Å, 9 Ni at 2.55 to 2.62 Å and 1 Pd at 2.62 Å [cuboctahedron]"}, "shortest_distances_of_other_pairs_Å": {"Fe–Fe": 3.58}, "lowest_mixture_of_other_formulas": [{"formula": "FeNi8", "space_group": "I4/mmm", "share_of_atoms": 0.5, "formation_energy_eV_per_atom": -0.06, "structure_is_from": "Alexandria"}, {"formula": "FeNiPd4", "space_group": "Cmmm", "share_of_atoms": 0.333, "formation_energy_eV_per_atom": -0.137, "structure_is_by_analogy": true}, {"formula": "Ni", "share_of_atoms": 0.167}], "energy_above_that_mixture_meV_per_atom": 50}, "structure": {"cell": {"a": 10.858, "b": 3.58, "c": 5.737, "beta": 108.4}, "sites": [["Fe", "2a", 0, 0, 0], ["Ni", "4i", 0.1202, 0, 0.6824], ["Ni", "4i", 0.2254, 0, 0.3254], ["Ni", "4i", 0.3305, 0, 0.0012], ["Pd", "4i", 0.4425, 0, 0.6697]], "relaxed_in": "r²SCAN", "before_relaxation": {"source": "a calculated one from the Alexandria database", "space_group": "C2/m", "cell": {"a": 10.935, "b": 3.625, "c": 5.793, "beta": 108.39}, "sites": [["Fe", "2a", 0, 0, 0], ["Ni", "4i", 0.1193, 0, 0.6819], ["Ni", "4i", 0.2249, 0, 0.3246], ["Ni", "4i", 0.3308, 0, 0.0011], ["Pd", "4i", 0.4425, 0, 0.6701]]}}, "run_times": {"relaxation_and_ground_state": ["The learned potential PET-OMat, first guess at the structure, which DFT may not use (9 atoms): 9 s on 4 vCPUs (AMD EPYC).", "r²SCAN single point, 2 runs (9 atoms): 14 s (100 k-points, spin-polarised) and 18 s (432 k-points, light settings) on 4 vCPUs (AMD EPYC).", "r²SCAN single point, 16 runs (spin-polarised): from 10 s (9 atoms, 432 k-points, light settings) to 1.9 min (36 atoms, 140 k-points, light settings) on 16 vCPUs (AMD EPYC), summing to 8.5 min.", "r²SCAN relaxation, 3 runs (spin-polarised): from 23 s (9 atoms, 392 k-points, 5 steps) to 42 s (18 atoms, 225 k-points, 6 steps) on 16 vCPUs (AMD EPYC), summing to 1.7 min.", "r²SCAN single point with band energies, 2 runs (9 atoms, 972 k-points, bands at 293 k-points, spin-polarised): 37 to 41 s each on 16 vCPUs (AMD EPYC).", "Together these used 3.1 vCPU-hours."]}}